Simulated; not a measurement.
{"formula": "Sb2Te3", "space_group": "R-3m", "property": "a dopant's or impurity's charge states, levels and formation energy", "of": {"defect": "interstitial Na"}, "series": ["Guests between the atoms in Sb2Te3 (R-3m)", "Na between the atoms in different crystals"], "results": {"r²SCAN+rVV10": {"method": {"name": "r²SCAN+rVV10 supercell at one k-point, searched from several starting structures in PBEsol, corrected for its size, and set against HSE06's band edges, with the energies of the states that are stable or nearly so from a larger supercell of 95 atoms at four k-points", "program": "VASP 6.6.1 for the supercells and the alignment of the band edges, and our DFT code for the host's permittivities, gap in HSE06 and competing phases, with our own scripts for the search, the relaxations and the size correction", "known_error": "As it's run here, against 10 measured levels of interstitials (all in Si or Ge), this method was 0.08 eV off on average, or 7% of the gap (18% at worst), where guessing mid-gap is 27% off. Any that it didn't find in the gap (2) count as at its edge. That passed our mark. For impurities of all sorts it missed our pass mark in Ge, since it lacked over a fifth of the levels and it often mistook the change from one guest to another: 29 levels were 24% of the gap off on average, and mostly too high. The tests of the method as it's run here weren't blind: the calculation, and our rules for which values count, were refined after results on those cases had been seen, though nothing was fitted to them. Formation energies were checked only for 8 interstitial 3d metals in Si, and were 0.43 eV (16%) from measured ones on average, and mostly too low.", "formation_energies": "They are VASP's, all raised by 0.01 eV, which is our DFT code's difference from it on single points at a charge of +1, each with its own elements. That is because VASP's PAW files here are lighter."}, "values": {"host_band_gap_in_HSE06_eV": 0.43, "stable_charges": [1, 0], "transition_levels": [{"charges": "+1/0", "rests_on": "a hydrogen-like model with r²SCAN's band mass", "above_valence_band_eV": 0.43, "below_conduction_band_eV": 0.0, "kind": "shallow donor"}], "formation_energy_with_fermi_level_at_valence_band_top_eV": {"+1": 0.56, "0": 0.99}, "formation_energy_with_fermi_level_in_mid_gap_eV": 0.78, "growth_for_these_energies": {"favours_the_defect": "most", "chemical_potentials_from_elements_at_0_K_eV": {"Na": -1.68}, "in_equilibrium_with": ["elemental Sb", "solid NaSbTe₂ from the Materials Project"]}}, "bader_charges": {"method": "Bader's partition of r²SCAN+rVV10's density in our DFT code, on VASP's structures and spins, in units of e. They are usually much smaller than formal charges.", "by_the_cell's_charge": {"+1": {"guest": 0.82, "nearest_neighbours": [{"element": "Sb", "count": 2, "mean_charge": 0.56, "in_the_perfect_crystal": 0.59}, {"element": "Te", "count": 6, "mean_charge": -0.46, "in_the_perfect_crystal": -0.35}]}}}, "second_code": {"method": "Our DFT code repeated the stable states in r²SCAN+rVV10 as single points on VASP's structures and spins, with its own PAW files and its own energies of the elements. It then searched each for a lower electronic state, with the spin free and the atoms held. The structures, the band edges, any change in a larger supercell and any hydrogen-like estimate are taken from the first calculation, so those aren't checked.", "formation_energy_from_the_elements_in_mid_gap": {"VASP_eV": -0.91, "dft_eV": -0.9, "difference_as_percent": 1.2}, "search_by_charge": {"+1": "It found no state more than 0.05 eV lower."}}}, "HSE06": {"method": {"name": "HSE06 supercell at one k-point, with the atoms relaxed from where r²SCAN+rVV10 left them after a search in PBEsol, and corrected for its size, with r²SCAN+rVV10's changes of energy in a larger supercell of 95 atoms at four k-points", "program": "Our DFT code, after the semilocal runs in VASP 6.6.1, with our own scripts for the search, the relaxations and the size correction", "known_error": "As it's run here, against 9 measured levels of interstitials (all in Si or Ge), this method was 0.13 eV off on average, or 12% of the gap (28% at worst), where guessing mid-gap is 26% off. Any that it didn't find in the gap (2) count as at its edge. That missed our pass mark, since it lacked over a fifth of the levels. It gave no value for 1 more. For impurities of all sorts it missed our pass mark in Ge, since it lacked over a fifth of the levels and it often mistook the change from one guest to another: 30 levels were 24% of the gap off on average, and mostly too high. The tests of the method as it's run here weren't blind: the calculation, and our rules for which values count, were refined after results on those cases had been seen, though nothing was fitted to them."}, "values": {"host_band_gap_eV": 0.47, "stable_charges": [1, 0], "transition_levels": [{"charges": "+1/0", "rests_on": "a hydrogen-like model with r²SCAN's band mass", "above_valence_band_eV": 0.47, "below_conduction_band_eV": 0.0, "kind": "shallow donor"}]}}, "DD-RSH-CAM": {"method": {"name": "DD-RSH-CAM supercell at one k-point, with the atoms relaxed from where r²SCAN+rVV10 left them after a search in PBEsol, and corrected for its size, with r²SCAN+rVV10's changes of energy in a larger supercell of 95 atoms at four k-points", "program": "Our DFT code, after the semilocal runs in VASP 6.6.1, with our own scripts for the search, the relaxations and the size correction", "known_error": "As it's run here, against 9 measured levels of interstitials (all in Si or Ge), this method was 0.23 eV off on average, or 20% of the gap (54% at worst), and mostly too high, where guessing mid-gap is 26% off. Any that it didn't find in the gap (2) count as at its edge. That missed our pass mark, since it lacked over a fifth of the levels. It gave no value for 1 more. For impurities of all sorts it missed our pass mark in Ge, since it lacked over a fifth of the levels and it often mistook the change from one guest to another: 30 levels were 23% of the gap off on average, and mostly too high. The tests of the method as it's run here weren't blind: the calculation, and our rules for which values count, were refined after results on those cases had been seen, though nothing was fitted to them."}, "values": {"host_band_gap_eV": 0.28, "stable_charges": [1, 0], "transition_levels": [{"charges": "+1/0", "rests_on": "a hydrogen-like model with r²SCAN's band mass", "above_valence_band_eV": 0.28, "below_conduction_band_eV": 0.0, "kind": "shallow donor"}]}}}, "agreement": "The functionals r²SCAN+rVV10, HSE06 and DD-RSH-CAM agree that this defect can turn positive (a donor level), and that it is stable at a charge of +1 and 0. A level counts here however deep it is, and needn't dope the crystal. The one level that can be compared is (+1/0): r²SCAN+rVV10, HSE06 and DD-RSH-CAM make it shallow by the same hydrogen-like model, and differ by under 1% of the gap. These results aren't independent: the hybrids start from r²SCAN+rVV10's structures and spins, or from each other's, and try no other charge, and r²SCAN+rVV10 takes HSE06's band edges.", "formation_energy_from_the_elements_in_mid_gap": {"about": "The guest comes from its element at 0 K, and any atom that it replaces returns to its own, so no compound limits their chemical potentials. The Fermi level is in the middle of HSE06's gap, and each method has its own lowest charge there. The elements have r²SCAN's structures and magnetic orders in each method, but for weak moments and moves worth under 0.05 eV, and any change that r²SCAN found in a larger supercell is added in each. Unless it's noted otherwise, the r²SCAN and rev-vdW-DF2 values are VASP's, shifted by our DFT code's difference from it on single points in r²SCAN. The HSE06 value comes from the same code and supercells as its levels, with no dispersion forces. The rev-vdW-DF2 value comes from single points in VASP on r²SCAN's structures and spins, at each charge within 0.5 eV of the lowest in r²SCAN. HSE06's and rev-vdW-DF2's formation energies haven't been checked against measurements.", "r²SCAN+rVV10": {"program": "VASP, shifted towards our DFT code", "charge": 1, "energy_eV": -0.9}, "HSE06": {"program": "our DFT code", "charge": 1, "energy_eV": -0.76, "by_charge_with_fermi_level_at_valence_band_top_eV": {"+1": -0.99}}, "rev-vdW-DF2": {"program": "VASP, shifted towards our DFT code", "charge": 1, "energy_eV": -0.61}, "agreement": {"on_the_sign": "they agree", "spread_eV": 0.29, "spread_as_percent_of_the_mean_size": 38}}, "explaining_quantities": {"about": "These are for the first supercell, and the charges that came out stable, except those whose energy is only an estimate. Each functional relaxes from the last one's structure, and stops once it's predicted to gain under 8 meV more (16 in r²SCAN, after its first step), so distances may be a few hundredths of an Å off its own minimum, or still the last one's. One k-point can split bonds that should be equal, by as much as 6% for a soft centre in a narrow gap, and so a splitting of that size doesn't show a real distortion. A guest's move off its site may be false too. Orbitals are Kohn–Sham ones at the supercell's one k-point, which misses the band edges, and count from that functional's own valence-band top with no correction for the cell's charge, so they aren't transition levels. The nearest atoms needn't all be bonded.", "host_band_edges_on_r²SCAN+rVV10's_structure_with_the_mean_potentials_aligned": {"r²SCAN+rVV10": {"valence_band_top_eV": 0.0, "conduction_band_bottom_eV": 0.26}, "HSE06": {"valence_band_top_eV": -0.16, "conduction_band_bottom_eV": 0.27}}, "host_static_permittivity_in_r²SCAN_principal_values": [32.1, 232.4, 232.4], "r²SCAN+rVV10": {"moments_and_shares": "within VASP's atomic spheres", "by_charge": {"+1": {"nearest_atoms_Å": {"Te": [3.0, 3.01, 3.01, 3.01, 3.02, 3.02], "Sb": [3.35, 3.35]}, "largest_move_of_a_host_atom_Å": 0.18, "the_cell's_moment_μB": 0, "highest_filled_orbital": {"eV": -0.3, "percent_on_the_guest": 0}, "lowest_empty_orbital": {"eV": 0.36, "percent_on_the_guest": 0}}}}, "HSE06": {"moments_and_shares": "Hirshfeld's and Voronoi's, in our DFT code", "by_charge": {"+1": {"nearest_atoms_Å": {"Te": [3.03, 3.03, 3.03, 3.03, 3.05, 3.05], "Sb": [3.37, 3.37]}, "largest_move_of_a_host_atom_Å": 0.19, "the_cell's_moment_μB": 0, "highest_filled_orbital": {"eV": -0.3, "percent_on_the_guest": 0}, "lowest_empty_orbital": {"eV": 0.61, "percent_on_the_guest": 1}}}}, "DD-RSH-CAM": {"moments_and_shares": "Hirshfeld's and Voronoi's, in our DFT code", "by_charge": {"+1": {"nearest_atoms_Å": {"Te": [3.02, 3.02, 3.03, 3.03, 3.04, 3.04], "Sb": [3.36, 3.36]}, "largest_move_of_a_host_atom_Å": 0.19, "the_cell's_moment_μB": 0, "highest_filled_orbital": {"eV": -0.31, "percent_on_the_guest": 0}, "lowest_empty_orbital": {"eV": 0.44, "percent_on_the_guest": 1}}}}}, "structure": {"host": {"relaxed_in": "r²SCAN+rVV10", "relaxed_by": "our DFT code", "cell": {"a": 4.286, "c": 30.922}, "sites": [["Sb", "6c", 0, 0, 0.3973], ["Te", "3a", 0, 0, 0], ["Te", "6c", 0, 0, 0.2145]], "starting_structure": "a measured one from the Crystallography Open Database"}, "defect_in_r²SCAN+rVV10": {"supercell_vectors_Å": [[10.716, -3.712, 0.0], [-4.286, 2.475, -10.307], [0.0, 14.849, 0.0]], "the_16_nearest_atoms_from_the_guest_by_charge_Å": {"+1": [["Te", 0.01, 2.56, -1.56], ["Te", -0.01, -2.57, 1.56], ["Te", -2.2, 1.3, 1.59], ["Te", 2.21, -1.31, -1.58], ["Te", -2.25, -1.29, -1.56], ["Te", 2.25, 1.28, 1.57], ["Sb", -0.04, 0.02, 3.35], ["Sb", 0.04, -0.03, -3.35], ["Te", 0.04, 4.93, 1.47], ["Te", -0.04, -4.94, -1.46], ["Te", 4.28, 2.48, -1.46], ["Te", -4.28, 2.47, -1.48], ["Te", -4.28, -2.49, 1.47], ["Te", 4.29, -2.48, 1.48], ["Sb", -2.15, 3.73, -3.2], ["Sb", 2.15, -3.74, 3.2]]}}}, "notes": {"on all the methods": ["Charges from +1 to −1 were calculated, in a supercell of 50 atoms whose images lie 11.3 Å apart. There, at one mean-value k-point, away from Γ, VASP relaxed 22 defect structures with PBEsol, and then, with r²SCAN+rVV10, the best at each charge that the defect held. A relaxation stops, often at its first step in the second functional, once it is predicted to gain under 4 meV more in the first or 8 meV in the second (16 after its first step), and that gain is counted. One that runs out of steps may have up to 50 meV left. The size correction (after Kumagai and Oba) uses a static permittivity of 32 to over 200 by axis. Across a direct gap of only 0.29 eV that permittivity may be too large, and so the correction too small. It may also be unconverged. Of the structures in PBEsol, 12 began from random places, at a charge of +1. Where PBEsol left other forms near the best there, the lowest few were relaxed in r²SCAN+rVV10 too. That stage found no clearly lower state that is counted.", "Only its likeliest places and some random ones were calculated, so a lower one may have been missed.", "A guest that takes a host atom's site, and leaves that atom between the others, can count as this defect too, but the search often misses such forms. The values aren't compared with those of the two as separate defects, which may cost less.", "Only the nearest neighbours are listed, so longer bonds may be left out.", "Every value leaves out spin–orbit coupling, which in r²SCAN+rVV10 narrows the host's gap by 0.16 eV (59%).", "The host was relaxed with its symmetry kept. On a coarser k-mesh that both codes took, VASP's gap with the supercell's PAW files differs from our DFT code's in HSE06 by −0.080 eV (−18.4%), and in DD-RSH-CAM by −0.078 eV (−27.9%). The conduction-band bottom is set by our DFT code's gap, so depths below it from VASP's cells would change by as much against VASP's own.", "DD-RSH-CAM's share of exact exchange comes from the electronic permittivity in r²SCAN, and wasn't made self-consistent. Fitted to the screening in the random-phase approximation on r²SCAN's bands, its inverse range is 1.18 Å⁻¹.", "Spin–orbit coupling closes the host's gap in r²SCAN, or nearly does, and may invert its bands, so that gap's change may understate how far the edges move.", "The search can still miss a lower structure. In 91 settled defects of a random sample, twelve further random starting structures at each charge that they held lowered the least energy at some Fermi level by over 0.1 eV in 11, in r²SCAN's first supercell. The median of those falls was 0.4 eV (17% of the gap), and the largest 1.9 eV. Counting unstable charges too, 27 of 424 states fell by over 0.1 eV. This record's values include no such further random structures.", "To scale any error here, 0.1 eV is 23% of this crystal's gap in HSE06. The tests and other runs of ours that the methods' notes cite mostly used earlier builds of the programs."], "on r²SCAN+rVV10": ["Aligned by the mean electrostatic potential, HSE06's valence-band top lies 0.16 eV below r²SCAN+rVV10's, and its conduction-band bottom 0.02 eV above r²SCAN+rVV10's, whose gap is 0.26 eV with the supercell's settings. Unless it is said below, a deep level stays put while those edges move, so its depth changes by that edge's shift.", "With r²SCAN+rVV10, VASP also relaxed the states that are stable or nearly so in a larger supercell, of 95 atoms whose images lie 14.9 Å apart, and corrected them likewise. That changed their energies by +0.01 eV at +1. In that cell they and the perfect crystal were last relaxed with four k-points in place of one, which by itself changed their energies by up to 0.04 eV. The results include those changes, while the structures are the first cell's. Any other charge takes the change of the nearest one that was repeated. Counting from the valence-band top, the first cell alone gave (+1/0) shallow, under 0.01 eV from the conduction-band bottom by a hydrogen-like model.", "The level (+1/0) is shallow: no deeper state of its electron was found by a search that began in PBEsol, and a hydrogen-like model with a calculated band mass of 0.28 free-electron masses binds it by under 0.01 eV.", "At a charge of +1, it has 6 Te at 3.01 Å and 2 Sb at 3.35 Å.", "From its element at 0 K, whatever else that would form, it costs 1.68 eV less.", "The chemical potentials rest on energies at 0 K in r²SCAN+rVV10, by our DFT code, of the elements, the host and any competing phases, each relaxed within its symmetry and searched for lower magnetic states in small cells. Those phases were picked from lists of known and predicted crystals by earlier calculations and learned potentials' estimates, so one may have been missed. Unmeasured cells that seem to be only the host with a little of the guest weren't counted.", "The potentials depend on a compound of which our lists have no measured structure. If it isn't really so stable, the defect would usually cost less."], "on HSE06": ["Our DFT code then relaxed the perfect cell and two of the defect's structures in HSE06, on the same lattice but without dispersion forces. The perfect cell's atoms moved by up to 0.03 Å, which gained 0.04 eV, and the defect's structures were given the same moves beforehand. The valence-band top and the gap of 0.47 eV are HSE06's by our DFT code for the crystal's own cell, whose atoms were relaxed likewise, but on a k-mesh and with its symmetry kept. That widened the gap by 0.04 eV.", "At each structure's end our DFT code searched for a lower electronic state, with the net spin free. The atoms were held in that search, so it can miss a state that is lower only once they have moved. For the states that count it found none more than 0.03 eV lower.", "With r²SCAN+rVV10, VASP also relaxed the states that are stable or nearly so in a larger supercell, of 95 atoms whose images lie 14.9 Å apart, and corrected them likewise. That changed their energies by +0.01 eV at +1. In that cell they and the perfect crystal were last relaxed with four k-points in place of one, which by itself changed their energies by up to 0.04 eV. HSE06 wasn't run in that cell, and its energies at those charges are given the same changes. Any other charge takes the change of the nearest one that was repeated.", "As the Fermi level rises through the gap, the defect's charge goes from +1 to 0. (+1/0) is shallow: no deeper state of its electron was found, and a hydrogen-like model with a calculated band mass of 0.28 free-electron masses binds it by under 0.01 eV. No negative state was found to be stable in the gap.", "Counting from the valence-band top, the study from r²SCAN+rVV10's energies, in HSE06's gap of 0.43 eV on r²SCAN's structure, has (+1/0) shallow, under 0.01 eV from the conduction-band bottom by a hydrogen-like model.", "At a charge of +1, it has 6 Te at 3.04 Å and 2 Sb at 3.37 Å.", "In HSE06 some of the charge is in a band at a charge of 0, so that state is left out.", "The defect's own relaxation in HSE06 gained 0.01 eV at +1.", "These further numbers aren't settled. A state at a charge of 0 isn't counted, since some of the charge is in a band. If it is counted, then by HSE06's own states, at +1 and 0, (+1/0) lies 0.05 eV inside the conduction band. The energy of so spread an electron depends on the cell. At its one k-point, the perfect crystal's lowest empty level lies 0.14 eV above the conduction-band bottom, and the electron gains up to 0.08 eV by exchange with itself.", "A shallow level's depth isn't the hybrid's own, since the model takes the mass and permittivity that the study in r²SCAN used."], "on DD-RSH-CAM": ["Our DFT code then relaxed the perfect cell and two of the defect's structures in DD-RSH-CAM, on the same lattice but without dispersion forces. The perfect cell's atoms moved by up to 0.01 Å, which gained 0.00 eV, and the defect's structures were given the same moves beforehand. The valence-band top and the gap of 0.28 eV are DD-RSH-CAM's by our DFT code for the crystal's own cell, whose atoms were relaxed likewise, but on a k-mesh and with its symmetry kept. That hardly changed the gap. DD-RSH-CAM's share of exact exchange falls from 100% at short range to 3% at long range, which is the inverse of the crystal's electronic permittivity, and is half way between at 0.4 Å.", "At each structure's end our DFT code searched for a lower electronic state, with the net spin free. The atoms were held in that search, so it can miss a state that is lower only once they have moved. For the states that count it found none more than 0.03 eV lower.", "With r²SCAN+rVV10, VASP also relaxed the states that are stable or nearly so in a larger supercell, of 95 atoms whose images lie 14.9 Å apart, and corrected them likewise. That changed their energies by +0.01 eV at +1. In that cell they and the perfect crystal were last relaxed with four k-points in place of one, which by itself changed their energies by up to 0.04 eV. DD-RSH-CAM wasn't run in that cell, and its energies at those charges are given the same changes. Any other charge takes the change of the nearest one that was repeated.", "As the Fermi level rises through the gap, the defect's charge goes from +1 to 0. (+1/0) is shallow: no deeper state of its electron was found, and a hydrogen-like model with a calculated band mass of 0.28 free-electron masses binds it by under 0.01 eV. No negative state was found to be stable in the gap.", "Counting from the valence-band top, the study from r²SCAN+rVV10's energies, in HSE06's gap of 0.4 eV, has (+1/0) shallow, under 0.01 eV from the conduction-band bottom by a hydrogen-like model.", "At a charge of +1, it has 6 Te at 3.03 Å and 2 Sb at 3.36 Å.", "In DD-RSH-CAM some of the charge is in a band at a charge of 0, so that state is left out.", "The defect's own relaxation in DD-RSH-CAM gained 0.01 eV at +1.", "These further numbers aren't settled. A state at a charge of 0 isn't counted, since some of the charge is in a band. If it is counted, then by DD-RSH-CAM's own states, at +1 and 0, (+1/0) lies 0.10 eV inside the conduction band. The energy of so spread an electron depends on the cell. At its one k-point, the perfect crystal's lowest empty level lies 0.16 eV above the conduction-band bottom, and the electron gains up to 0.05 eV by exchange with itself.", "A shallow level's depth isn't the hybrid's own, since the model takes the mass and permittivity that the study in r²SCAN used."]}, "run_times": ["HSE06 single point, with a search for lower states, in our DFT code (50 atoms): 622 s on 8 vCPUs (Intel Xeon).", "HSE06 relaxation, with a search for lower states, in our DFT code, 3 runs (50 to 51 atoms): 333 to 701 s each on 8 vCPUs (AMD EPYC, Intel Xeon).", "HSE06 band edges of the host in our DFT code (5 atoms): 8 s on 16 vCPUs (AMD EPYC).", "HSE06 relaxation of the host's own cell in our DFT code (5 atoms): 22 s on 8 vCPUs (Intel Xeon).", "HSE06 band edges of the host in our DFT code (5 atoms): 18 s on 8 vCPUs (Intel Xeon).", "DD-RSH-CAM single point, with a search for lower states, in our DFT code (50 atoms): 535 s on 8 vCPUs (Intel Xeon).", "DD-RSH-CAM relaxation, with a search for lower states, in our DFT code, 3 runs (50 to 51 atoms): 368 to 775 s each on 8 vCPUs (AMD EPYC, Intel Xeon).", "DD-RSH-CAM band edges of the host in our DFT code (5 atoms): 7 s on 16 vCPUs (AMD EPYC).", "DD-RSH-CAM relaxation of the host's own cell in our DFT code (5 atoms): 43 s on 8 vCPUs (Intel Xeon).", "DD-RSH-CAM band edges of the host in our DFT code (5 atoms): 16 s on 8 vCPUs (AMD EPYC).", "HSE06 single point of a reference in our DFT code (1 atoms): 14 s on 8 vCPUs (AMD EPYC).", "r²SCAN+rVV10 single point, with a search for lower states, in our DFT code, 2 runs (50 to 51 atoms): 70 to 75 s each on 8 vCPUs (Intel Xeon).", "r²SCAN+rVV10 single point of a reference in our DFT code (1 atoms): 7 s on 8 vCPUs (Intel Xeon)."]}